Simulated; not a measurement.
{"formula": "Ti2ON", "space_group": "P4/mmm", "property": "Bader charges", "method": {"name": "r²SCAN, with Bader's analysis of the density", "program": "our DFT code", "known_error": "In our tests on over 100 crystals, our DFT code's and VASP's mean charges of an element differed by 0.01 e in the median, and by about 0.3 e at most, in perchlorates, where our DFT code's match a calculation with all the electrons."}, "notes": ["Sites are numbered by element in the order of the structure's list, and are given only where an element's atoms differ by 0.05 e or more.", "A Bader charge is not an oxidation state: in a salt it's usually smaller, and in an alloy it also counts how the atoms share the space.", "Our own script averages the atoms' charges, and gives any maximum of the density on a bond between two like atoms of a non-metal or metalloid to those atoms.", "Electrons between the atoms, as in an electride, count as an atom's unless the density has a maximum there."], "caution": "The crystal's structure or ground state is in some doubt; see the notes after the results.", "structure": {"cell": {"a": 3, "c": 4.247}, "sites": [["Ti", "1a", 0, 0, 0], ["Ti", "1d", 0.5, 0.5, 0.5], ["O", "1b", 0, 0, 0.5], ["N", "1c", 0.5, 0.5, 0]], "relaxed_in": "r²SCAN", "starting_structure": "an ordered model of a disordered alloy, made by putting other elements into a structure from the Materials Project or the Crystallography Open Database and relaxing it with the learned potential PET-OMat"}, "values": {"mean_charges_e": {"Ti": 1.72, "O": -1.51, "N": -1.92}, "charges_of_unlike_sites_e": {"Ti1": 1.75, "Ti2": 1.68}, "mean_basin_volumes_Å3": {"Ti": 8.2, "O": 10.1, "N": 11.7}}, "ground_state": {"method": "r²SCAN", "program": "our DFT code", "energy_above_hull_meV_per_atom": 130, "magnetic_order": "antiferromagnetic", "kind_of_order_is_decided_in_this_method": false}, "notes_on_the_results": {"notes": ["The remaining notes are on the crystal's structure and ground state.", "The magnetic order is undecided, since the lowest states are too close to rank with confidence. Only some starts reach its moments, and DFT often gives such a metal moments that the real one lacks, so this one's may not be real."]}, "run_times": {"this_property": ["Our DFT code, r²SCAN single point with Bader charges (8 atoms, 2,662 k-points, spin-polarised): 31 s on 16 vCPUs (AMD EPYC)."]}}